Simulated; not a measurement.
{"fragment": "CH3CCHC(CH2)O", "formula": "C5H6O", "face": "CoAl(110)", "about": "Part of a network of reactions for the thermal atomic layer deposition of CoAl on itself. The slab was cut from the crystal at rev-vdW-DF2's lattice (a = 2.839 Å), and is 6.2 Å thick, with its lowest 50% of atoms held and Al and Co outermost. It's the face that NiAl and RhAl have lowest in rev-vdW-DF2, and its surface energy is 5% above that of CoAl's own lowest, (210), at the middle of the film's range of chemical potentials. In rev-vdW-DF2's tests of this slab with Cl, CO and an adatom, a finer k-mesh than the energies' moved an energy of adsorption by up to 0.02 eV (0.8%), a wider cell (where the site was the same) by 0.006 eV (0.3%), and more held layers by 0.04 eV (1.9%), where the percentages are of those energies' mean size. The clean slab has no moment in rev-vdW-DF2, but r²SCAN+rVV10 has a magnetic state that is 41 meV an atom lower, which isn't used.", "method": "Plane-wave PAW DFT. rev-vdW-DF2 made the structures and vibrations, from starts that learned potentials proposed, and r²SCAN+rVV10, optB88-vdW and RPBE are single points on those structures. optB88-vdW is close kin to rev-vdW-DF2, so their agreement shows little, and RPBE has no dispersion, so it binds large fragments too weakly. A star marks what is adsorbed. Each fragment is alone in its cell on a clean face, where a film that grows is crowded and rough. Energies are electronic, with no zero-point energy unless they say so. The slab is Al32Co32, with its lowest 32 atoms held, in a cell of 0.91 nm² by 22.5 Å, with a dipole correction. Its k-mesh is 2×2 shifted for structures and 3×3 shifted for energies, which are extrapolated from a Gaussian smearing of 0.2 eV. Each energy had a search for lower electronic states. rev-vdW-DF2's also tested for a magnet, and the other methods have spin only where it found one. Free molecules and solids were relaxed in rev-vdW-DF2 too, in cells and meshes of their own, and each method has one cutoff for them and the slab. Atoms count as bonded within 1.22 times the sum of their covalent radii plus 0.1 Å, and hollows of different stacking aren't told apart. Wavenumbers are with the slab held still, so by the reduced mass the stretch of a bond to one of its atoms is too low, by up to about half where that atom is much the lighter.", "search": "The learned potential PET-MAD relaxed 112 starts, which were made by docking it at random sites. It then tried 96 changes to the lowest. Another learned potential relaxed 144 more starts. DFT relaxed 5 of the proposed structures.", "known_errors": ["Against 9 binding energies of H, O and small molecules on Ru, Rh and Ir, derived from measurements, the mean absolute error was 0.33 eV (29% of the mean size) in rev-vdW-DF2, 0.49 (43%) in r²SCAN+rVV10, 0.33 (29%) in optB88-vdW and 0.29 (25%) in RPBE. In rev-vdW-DF2, all of them were too strong. RPBE's error is mostly that of NH₃ and two alkanes, which it binds too weakly or not at all. In rev-vdW-DF2, 7 differences between them of over 0.2 eV (0.61 on average) were 25% off, and 100% had the right sign. So rev-vdW-DF2 missed our pass mark (0.2 eV and 25%, with differences under 50% off and 85% right in sign). Trends between faces are barely tested. No measured case had a halogen, a precursor or a large ligand, or was on Mo or a compound.", "A random 75 early fragments were searched again, about three times as hard and from another seed. In rev-vdW-DF2 that found a state over 0.1 eV lower (3% of a mean formation energy) in 6 of them, by at most 0.8 eV. The larger ones among them had had about 50 to 65 starts on PET-MAD, where later ones have 112."], "first_starts_that_became_something_else_on_PET-MAD": {"cyclo[C(CH2)(O)C(CH3)CH]*": 1, "CH3CCHCCH2* + O*": 1}, "formation_energy_eV": {"reaction": "5 CH4(g) + H2O(g) → CH3CCHC(CH2)O* + 8 H2(g)", "rev-vdW-DF2": 4.36, "r²SCAN+rVV10": 4.73, "optB88-vdW": 4.35, "RPBE": 6.55, "range": "2.20 eV, 44% of their mean size (0.38 eV without RPBE)", "signs": "agree"}, "in_rev-vdW-DF2": {"bonded": "C to 1 Co; C to 1 Al and 1 Co (×2); O to 1 Al and 1 Co; C to 1 Al", "bonds_to_the_slab_Å": {"C1–Co(s)": [2.07], "C4–Co(s)": [2.0], "C4–Al(s)": [2.43], "O5–Al(s)": [1.85], "O5–Co(s)": [2.1], "C6–Al(s)": [2.45], "C8–Co(s)": [1.98], "C8–Al(s)": [2.28]}, "own_bonds_Å": {"C1–C4": 1.43, "C4–O5": 1.42, "C4–C6": 1.48, "C6–C8": 1.39, "C8–C9": 1.52}, "bader_charge_e": -1.68, "bader_charges_e": {"C1": -0.22, "C4": 0.27, "O5": -1.21, "C6": -0.17, "C8": -0.44, "C9": 0.01}, "work_function_eV": {"clean": 5.0, "with_it": 4.41}, "d_band_centre_of_the_bonded_atoms_when_clean_eV": -0.72, "largest_move_of_a_slab_atom_Å": 0.21, "wavenumbers_cm-1": "83 137 152 181 219 253 302 351 371 397 447 501 554 605 756 767 787 928 960 965 987 1035 1144 1243 1272 1335 1393 1407 1425 1440 2878 2946 2953 2984 2993 3043", "poses_and_their_eV_above_it_on_the_structures_mesh": [["C to 1 Co; C to 1 Al and 1 Co (×2); O to 1 Al and 1 Co; C to 1 Al", 0.0], ["C to 1 Co (×3); C to 1 Al; O to 1 Al; C to 1 Al and 1 Co; H to 1 Co", 0.15], ["C to 1 Al (×2); O to 1 Al and 1 Co; C to 1 Co; C to 1 Al and 2 Co", 0.27], ["C to 1 Co; C to 1 Al; O to 1 Al and 1 Co; C to 1 Al and 1 Co; C to 1 Al and 2 Co", 0.44]], "structure_Å": "C1 0.00 0.00 1.86; H2 0.72 0.64 2.39; H3 0.04 -1.04 2.20; C4 -1.29 0.54 1.61; O5 -2.35 -0.38 1.37; C6 -1.75 1.84 2.18; H7 -1.32 2.07 3.17; C8 -2.71 2.69 1.67; C9 -3.14 3.78 2.65; H10 -4.23 3.84 2.72; H11 -2.79 4.77 2.31; H12 -2.74 3.60 3.66; Co(s) -0.32 0.46 -0.14; Al(s) -3.04 0.52 -0.08; Co(s) -1.94 -1.78 -0.14; Al(s) -1.16 2.79 0.01; Co(s) -3.62 2.85 -0.07"}, "run_times": ["a search for a fragment's poses with the learned potential PET-MAD (76 atoms): 699 s on 16 vCPUs (AMD EPYC).", "relaxations with a learned potential, and not DFT (76 atoms): 23 s on one shared H100.", "rev-vdW-DF2 relaxation of a slab, 6 runs (64 to 76 atoms): 17 to 175 s each on 16 vCPUs (AMD EPYC).", "rev-vdW-DF2 single point on a slab, with a search for lower electronic states, 3 runs (64 to 76 atoms): 11 to 308 s each on 16 vCPUs (AMD EPYC).", "r²SCAN+rVV10 single point on a slab, with a search for lower electronic states, 2 runs (64 to 76 atoms): 62 to 72 s each on 16 vCPUs (AMD EPYC).", "optB88-vdW single point on a slab, with a search for lower electronic states, 2 runs (64 to 76 atoms): 23 to 27 s each on 16 vCPUs (AMD EPYC).", "RPBE single point on a slab, with a search for lower electronic states, 2 runs (64 to 76 atoms): 15 to 33 s each on 16 vCPUs (AMD EPYC).", "rev-vdW-DF2 force constants of an adsorbate by finite differences in the DFT code, 2 runs (76 atoms): 297 to 458 s each on 16 vCPUs (AMD EPYC)."]}